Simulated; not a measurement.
{"formula": "MgCr2S4", "space_group": "Fd-3m", "property": "dielectric response", "method": {"name": "r²SCAN finite displacements for the vibrations and the Born charges, by forces and Berry phases, and PBEsol+U (U = 2.8 eV on Cr) perturbation theory for the electronic permittivity, at 0 K, in its magnetic order", "program": "dft", "known_error": "In our tests on magnetic insulators, nearly all with a U, PBEsol's electronic permittivity on its own structures was typically 17% above the measured one (17 crystals, whose mean errors ran from 5 to 40%), and in CrN, where it stood in as it does here, both permittivities were about 35% above those of one measured film."}, "notes": ["The indices and the reflectance, at normal incidence, hold well below the gap and above the vibrations, and the polarisability is by Clausius and Mossotti's relation.", "Tensors have x along a and y in the plane of a and b, and a Born tensor is that of the atom at its site's listed position, with a row for each direction of the field.", "The listed frequencies are harmonic, at Γ and transverse, with each degenerate set given once. Stability away from Γ wasn't calculated.", "The remaining notes are on the crystal's structure and ground state.", "r²SCAN can choose the wrong magnetic order, or give one to a crystal that really has none."], "caution": "Some of these results are doubtful; see the notes after them.", "structure": {"origin_choice": 2, "cell": {"a": 10.179}, "sites": [["Mg", "8a", 0.125, 0.125, 0.125], ["Cr", "16d", 0.5, 0.5, 0.5], ["S", "32e", 0.2626, 0.2626, 0.2626]], "relaxed_in": "r²SCAN", "starting_structure": "a calculated one from the Materials Project"}, "values": {"static_permittivity": 11.3, "electronic_permittivity": 8.2, "ionic_permittivity": 3.07, "refractive_index": 2.86, "principal_refractive_indices": [2.864, 2.864, 2.864], "birefringence": 0.0, "reflectance_below_the_gap": 0.233, "electronic_polarisability_Å3_per_formula_unit": 22.2, "static_permittivity_tensor": [[11.3, 0, 0], [0, 11.3, 0], [0, 0, 11.3]], "electronic_permittivity_tensor": [[8.2, 0, 0], [0, 8.2, 0], [0, 0, 8.2]], "born_charges_e": [{"site": "Mg", "mean": 2.23}, {"site": "Cr", "mean": 2.32, "tensor": [[2.32, 0.83, 0.83], [0.83, 2.32, 0.83], [0.83, 0.83, 2.32]]}, {"site": "S", "mean": -1.72, "tensor": [[-1.72, 0.09, 0.09], [0.09, -1.72, 0.09], [0.09, 0.09, -1.72]]}], "infrared_active_frequencies_cm-1": [158, 304, 309, 381], "permittivity_that_each_adds": [0.25, 0.29, 1.79, 0.75], "other_optical_frequencies_cm-1": [131, 188, 207, 230, 247, 291, 294, 295, 305, 363, 381, 382], "highest_polar_longitudinal_frequency_cm-1": 407}, "ground_state": {"method": "r²SCAN", "program": "dft", "energy_above_hull_meV_per_atom": 0, "magnetic_order": "ferromagnetic"}, "notes_on_the_results": {"notes": ["Perturbation theory here doesn't take r²SCAN with spin, so the electronic permittivity is PBEsol+U's, on the same structure. HSE06 gave no electronic permittivity. The response to a field didn't converge with the k-points of our usual mesh, and no finer one was run. So PBEsol stood in for HSE06, with a U of 2.8 eV on Cr. In our tests PBEsol+U's value was 8 to 34% above HSE06's in seven magnets, and 81% in one with a narrow gap, so it doesn't compare well with another crystal's in HSE06.", "Of the 3.07 that the ions add to the mean permittivity, 1.79 comes from the vibration at 309 cm⁻¹ (kinetic energy 61% Cr, 22% S and 17% Mg), 0.75 from that at 381 cm⁻¹ (63% S, 20% Mg and 17% Cr) and 0.29 from that at 304 cm⁻¹ (48% Cr, 27% S and 25% Mg). The lowest vibration that adds 0.1 or more is at 158 cm⁻¹ (38% S, 33% Cr and 29% Mg), and adds 0.25. The polar vibrations' mean frequency, weighted by what each adds and taken over inverse squares, is 288 cm⁻¹.", "The lowest optical vibration's kinetic energy is 54% Cr and 46% S, and the highest one's 60% S and 40% Mg.", "The structure's symmetry forbids piezoelectricity.", "For comparison, the crystal was relaxed again and calculated wholly in PBEsol, with a U of 2.8 eV on Cr. Its volume there is 0.9% smaller. Its gap on the k-mesh is then 1.29 eV. That gives a mean electronic permittivity of 8.18 and a static one of 10.7, with the lowest vibration at 121 cm⁻¹. That relaxation, and any run in PBEsol with phonons or Berry phases, count in this record's times, but not in its values.", "A separate calculation in HSE06, on the structure that is given, and free to go on to a finer k-mesh, gave a mean electronic permittivity of 6.59.", "The remaining notes are on the crystal's structure and ground state.", "Without a U, the gap in r²SCAN of a compound with moments on an open d shell can be several times too narrow."]}, "run_times": {"this_property": ["r²SCAN finite-difference Γ-point phonons with their ground state (14 atoms, 4×4×4 k-mesh, spin-polarised): 50 s on 16 vCPUs (Intel Xeon).", "r²SCAN single point with Berry-phase polarisation, 5 runs (14 atoms, 4×4×4 k-mesh, spin-polarised): 7 to 17 s each on 4 vCPUs (AMD EPYC), summing to 73 s.", "HSE06 single point (14 atoms, 16 k-points, spin-polarised): 17 s on 16 vCPUs (Intel Xeon).", "HSE06 DFPT permittivity and Born charges with their ground state (14 atoms, 16 k-points, 32-point k-mesh for the field's response in a reduced basis, 2×2×2 k-mesh for the exact exchange in that response, spin-polarised): 16 min on 32 vCPUs (Intel Xeon).", "PBEsol+U single point, 3 runs (14 atoms, spin-polarised): from 7 s (4×4×4 k-mesh) to 9 s (6×6×6 k-mesh) on 4 vCPUs, summing to 23 s.", "PBEsol+U single point with band energies, 6 runs (14 atoms, 6×6×6 k-mesh, spin-polarised): from 8 s (bands at 10 k-points) to 29 s (bands at 21 k-points) on 4 vCPUs, summing to 92 s.", "PBEsol+U DFPT permittivity and Born charges with their ground state (14 atoms, 4×4×4 k-mesh, further k-points of its own for the field's response, spin-polarised): 21 s on 16 vCPUs (Intel Xeon).", "PBEsol+U relaxation (14 atoms, 4×4×4 k-mesh, spin-polarised, 5 steps): 32 s on 4 vCPUs (Intel Xeon Platinum 8124M).", "PBEsol+U DFPT Γ-point phonons, permittivity and Born charges with their ground state (14 atoms, 4×4×4 k-mesh, further k-points of its own for the field's response, spin-polarised): 59 s on 16 vCPUs (Intel Xeon).", "Together these used 9.2 vCPU-hours."]}}